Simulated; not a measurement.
{"formula": "Ti3NbN", "space_group": "Pm-3m", "property": "relaxed structure and formation energy", "method": {"name": "r²SCAN", "program": "dft", "known_error": "On compounds other than oxides and halides in our tests, it missed measured formation enthalpies by 0.06 eV per atom and volumes by 1.6% on average. Its competing phases and elements may have used any of our builds. Put on one zero, their energies agreed within 0.13 meV per atom in nine of ten, but about one magnetic run in fifty ended in another state."}, "notes": ["A learned potential took the relaxation's first steps, and DFT finished it. No distortion of lower symmetry was looked for, except any that an order of spins or orbitals brings, so the crystal may be unstable against one.", "The hull is built from a list of measured and predicted phases of these elements, in the same method. Most of those were relaxed by a learned potential and then loosely by DFT, which in a few left the potential's cell as it was.", "In our tests the cohesive energies of 22 transition metals missed by 0.4 eV per atom on average, and a compound carries its elements' errors in proportion.", "The states at the Fermi level are averaged over about 0.1 eV.", "The formation energy is relative to ω-Ti (lower in r²SCAN than its usual form), bcc Nb and N₂ molecules.", "Our list of phases has no other structure of this formula, so none was compared."], "structure": {"cell": {"a": 4.168}, "sites": [["Ti", "3c", 0, 0.5, 0.5], ["Nb", "1a", 0, 0, 0], ["N", "1b", 0.5, 0.5, 0.5]], "relaxed_in": "r²SCAN", "before_relaxation": {"source": "a calculated one from the Open Quantum Materials Database", "space_group": "Pm-3m", "cell": {"a": 4.168}, "sites": [["Ti", "3c", 0, 0.5, 0.5], ["Nb", "1a", 0, 0, 0], ["N", "1b", 0.5, 0.5, 0.5]]}}, "values": {"formation_energy_eV_per_atom": -0.807, "energy_above_hull_meV_per_atom": 67, "cohesive_energy_eV_per_atom": 5.86, "band_gap_eV": 0.0, "states_at_fermi_level_per_eV_per_atom": 0.55, "unenhanced_sommerfeld_coefficient_mJ_per_K2_per_mol_of_atoms": 1.29, "density_g_per_cm3": 5.75, "volume_Å3_per_atom": 14.48, "magnetic_order": "none", "dimensions_of_bonding": 3, "is_polar": false, "nearest_neighbours_Å": {"Ti–N": 2.08, "Ti–Nb": 2.95}, "neighbours": {"Ti": "2 N at 2.08 Å (180° apart), 8 Ti at 2.95 Å and 4 Nb at 2.95 Å", "Nb": "12 Ti at 2.95 Å [cuboctahedron]", "N": "6 Ti at 2.08 Å [NTi₆ octahedron]"}, "lowest_mixture_of_other_formulas": [{"formula": "Ti2N", "space_group": "P4_2/mnm", "share_of_atoms": 0.6, "formation_energy_eV_per_atom": -1.458, "structure_is_from": "the Materials Project"}, {"formula": "Nb", "share_of_atoms": 0.2}, {"formula": "Ti", "share_of_atoms": 0.2}], "energy_above_that_mixture_meV_per_atom": 67}, "notes_on_the_results": {"notes": ["No lower state came from starting with parallel or opposed spins."]}, "run_times": {"relaxation_and_ground_state": ["The learned potential PET-MAD, first guess at the structure, which DFT may not use (5 atoms): 13 s on 4 vCPUs (AMD EPYC).", "r²SCAN single point, 11 runs: from 4 s (5 atoms, 128 k-points, spin-polarised) to 28 s (10 atoms, 216 k-points, spin-polarised, light settings) on 4 vCPUs, summing to 96 s.", "r²SCAN relaxation (5 atoms, 500 k-points, 5 steps): 7 s on 4 vCPUs (AMD EPYC).", "r²SCAN single point with band energies (5 atoms, 686 k-points, bands at 118 k-points): 14 s on 4 vCPUs (Intel Xeon).", "Together these used 8.7 vCPU-minutes."]}}